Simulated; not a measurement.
{"formula": "Ba4SiI3", "space_group": "P2/c", "property": "orbital make-up of the electronic states", "method": {"name": "r²SCAN+rVV10, with Löwdin's projections of the states", "program": "our DFT code", "known_error": "In our tests on 61 crystals, our DFT code and VASP agreed within 0.05 eV on a centre and 1 point on a share nine times in ten, but another choice of orbitals often changes a share by 10 to 60% of itself, and typically moves a centre by 0.1 eV, or by 0.3 for an early metal's d and 0.7 for a metal's p."}, "notes": ["Our DFT code projects the states on free atoms' orbitals, made orthogonal by Löwdin's method, and our own script averages over energy, so counts and shares are approximate.", "A shell's centre is the mean energy of the middle 80% of its filled states, over all its element's atoms, and its marks are the means around their 10% and 90% points. Its count includes its share of the bonds, so a formally empty shell has one too.", "Energies are from the Fermi level, and states are counted down to −17 eV. A shell may have gaps between its marks, so its centre is a mean and needn't be a level. Weight in a distant band can pull a mark far out, and the centre too.", "Densities of states are of both spins, and are converged to about 5%, except beside narrow peaks and in dips. Those at the Fermi level are averaged over about 0.1 eV, so beside a steep edge they take in its tail.", "The rest of the states lies in shells that aren't named, such as most elements' outer s, or in no orbital, as between the atoms. Most metals' empty p shells aren't projected on, so their neighbours' counts and shares take in part of that weight.", "The empty d shell of Ba is projected on for the shares, and not for the counts.", "The d shell of Ba is wide enough to take in part of the neighbours' states, so its weight at the Fermi level can be too high.", "These states are calculated without spin–orbit coupling, which would split Ba 5p and I 5p."], "structure": {"cell": {"a": 8.612, "b": 9.879, "c": 8.495, "beta": 109.34}, "sites": [["Ba", "4g", 0.2191, 0.1066, 0.0024], ["Ba", "4g", 0.2301, 0.3555, 0.4772], ["Si", "2e", 0, 0.1322, 0.25], ["I", "2e", 0, 0.6252, 0.25], ["I", "2f", 0.5, 0.3799, 0.25], ["I", "2f", 0.5, 0.8684, 0.25]], "relaxed_in": "r²SCAN+rVV10", "starting_structure": "a calculated one from the Alexandria database"}, "values": {"filled_shells": {"Ba 5p": {"electrons_per_atom": 6.0, "centre_eV": -14.73, "lower_mark_eV": -15.3, "upper_mark_eV": -14.3}, "Si 3p": {"electrons_per_atom": 4.4, "centre_eV": -1.11, "lower_mark_eV": -2.1, "upper_mark_eV": -0.9}, "I 5p": {"electrons_per_atom": 5.7, "centre_eV": -5.45, "lower_mark_eV": -5.9, "upper_mark_eV": -5.1}}, "states_at_the_fermi_level_per_eV_per_atom": 0.35, "mean_states_per_eV_per_atom_in_ranges_from_the_fermi_level": {"−1.5 to 0 eV": 0.58, "−0.3 to 0 eV": 0.3, "0 to 0.3 eV": 0.48, "0 to 1.5 eV": 0.74}, "shares_at_the_fermi_level_percent": {"Ba 5d": 86, "Si 3p": 4, "I 5p": 3, "the rest": 7}, "states_at_the_fermi_level_per_eV_per_atom_of_its_element": {"Ba 5d": 0.61, "Si 3p": 0.12, "I 5p": 0.026}}, "ground_state": {"method": "r²SCAN+rVV10", "program": "our DFT code", "energy_above_hull_meV_per_atom": 0, "magnetic_order": "none"}, "notes_on_the_results": {"notes": ["Within 1.5 eV of the Fermi level the density of states, per eV and atom and averaged over about 0.1 eV, is highest (1.30) at −1.15 eV. It stays above half of that from −1.43 to −0.83 eV. Within 1.5 eV of the Fermi level it is lowest (0.026) at −0.60 eV."]}, "run_times": {"this_property": ["Our DFT code, r²SCAN+rVV10 single point with density of states, 2 runs (16 atoms, 100 k-points, 448-point k-mesh for the density of states): 2.2 to 2.6 min each on 16 vCPUs (Intel Xeon).", "Of these, the runs added for the analysis of the shells (methods run: r²SCAN+rVV10) used 35 vCPU-minutes.", "Of these, the runs added for the analysis of the Fermi level (methods run: r²SCAN+rVV10) used 41 vCPU-minutes.", "A calculation may also rest on runs that weren't added for it."]}}